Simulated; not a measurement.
{"formula": "AgAu3Zn", "space_group": "P-1", "property": "Mössbauer parameters", "of": {"nucleus": "197Au"}, "method": {"name": "r²SCAN", "program": "dft", "known_error": "Those of linear gold(I) were 11 to 38% too small, and those of square-planar gold(III) up to 1.9 mm/s off, most of all where the measured one is near zero."}, "notes": ["Spin–orbit coupling is left out, which can move the gradients at and beside Au. In our tests it moved some heavy elements' by next to nothing, and Bi's in Bi₂Se₃ by over half.", "Where the asymmetry is near 1, the signs and Vzz's axis say little.", "The remaining notes are on the crystal's structure and ground state.", "The crystal's structure is within 0.1 Å of space group C2/m."], "caution": "Some of these results are doubtful; see the notes after them.", "values": {"sites": {"Au1": {"isomer_shift_mm_per_s": null, "quadrupole_splitting_mm_per_s": 0.55, "Vzz_1e21_V_per_m2": 4.7, "asymmetry": 0.84, "Vzz_axis": "at 43° to its shortest bond (to Zn)"}, "Au2": {"isomer_shift_mm_per_s": null, "quadrupole_splitting_mm_per_s": 0.5, "Vzz_1e21_V_per_m2": 4.7, "asymmetry": 0.05, "Vzz_axis": "along b"}, "Au3": {"isomer_shift_mm_per_s": null, "quadrupole_splitting_mm_per_s": -0.62, "Vzz_1e21_V_per_m2": -5.17, "asymmetry": 0.93, "Vzz_axis": "towards a neighbouring Au"}}}, "structure": {"cell": {"a": 2.94, "b": 7.592, "c": 7.859, "alpha": 103.81, "beta": 100.59, "gamma": 90.06}, "sites": [["Ag", "2i", 0.0942, 0.043, 0.1868], ["Au", "2i", 0.3016, 0.156, 0.6032], ["Au", "2i", 0.3084, 0.6488, 0.6164], ["Au", "2i", 0.499, 0.2882, 0.9995], ["Zn", "2i", 0.1111, 0.5595, 0.2221]], "relaxed_in": "r²SCAN", "starting_structure": "a calculated one from the Alexandria database"}, "ground_state": {"method": "r²SCAN", "program": "dft", "energy_above_hull_meV_per_atom": 0, "magnetic_order": "none"}, "notes_on_the_results": {"notes": ["The parameters are for atoms at rest. Velocities are for the γ ray of 77.3 keV. The splitting has the sign of eQVzz, for the ground level's tabulated quadrupole moment Q of +547 mb (Stone, IAEA, INDC(NDS)-0833, 2021). A site's number counts its element's sites in the structure's order.", "At Au1 the isomer shift comes out as +0.67 mm/s.", "At Au1, a coarser mesh of k-points changes the quadrupole splitting by 0.04 mm/s.", "At Au2 the isomer shift comes out as +0.49 mm/s.", "At Au2, a coarser mesh of k-points changes the quadrupole splitting by 0.05 mm/s.", "At Au3 the isomer shift comes out as +1.09 mm/s.", "At Au3, a coarser mesh of k-points changes the quadrupole splitting by 0.03 mm/s.", "By Löwdin's projections in the DFT code, Au1's d orbitals hold 9.79 electrons, and dxy + dx²−y² − (dxz + dyz)/2 − dz² is 0.00, with z along the axis of Vzz; Au2's d orbitals hold 9.79 electrons, and dxy + dx²−y² − (dxz + dyz)/2 − dz² is 0.00, with z along the axis of Vzz; Au3's d orbitals hold 9.79 electrons, and dxy + dx²−y² − (dxz + dyz)/2 − dz² is +0.01, with z along the axis of Vzz. These counts move charge from anions to cations, so they compare only between sites with like neighbours, and to about 0.03 electron. A positive imbalance makes Vzz more positive, but uneven p orbitals, which aren't counted, often outweigh it.", "The isomer shift is against a source in Pt, from the density at the nucleus by a straight line that is fitted to the measured shifts of 12 sites. It misses those by nearly a fifth of their range, so the shift isn't given as a value."]}, "run_times": {"this_property": ["r²SCAN single point with electric field gradients (10 atoms, 2,520 k-points): 5.7 min on 16 vCPUs (Intel Xeon).", "r²SCAN single point with electric field gradients on a coarser k-mesh as a check (10 atoms, 1,078 k-points): 77 s on 16 vCPUs (Intel Xeon).", "r²SCAN single point (10 atoms, 570 k-points): 37 s on 16 vCPUs (AMD EPYC).", "Together these used 2.0 vCPU-hours."]}}